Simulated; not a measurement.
{"formula": "BaCd2F7", "space_group": "I4/mmm", "property": "band gap", "method": {"name": "HSE06, without phonons or spin–orbit coupling", "program": "dft", "known_error": "In our tests HSE06 and r²SCAN disagreed on which magnets are half-metals, as on Co₂MnSi and Co₂FeSi, and we have no test of one spin's gap against measurement."}, "notes": ["HSE06 exaggerates a metal's splitting of the spins, and can make a half-metal of one that really has no such gap, or no moments.", "The calculation keeps the crystal's symmetry, so it could miss a gap that needs orbitals or charges to order, or atoms to pair.", "The remaining notes are on the crystal's structure and ground state.", "r²SCAN can give a metal moments that are too large, or that the real one lacks, and can choose the wrong order."], "caution": "The crystal's structure or ground state is in some doubt; see the notes after the results.", "values": {"band_gap_eV": 0.0, "gap_of_one_spin_eV": 6.43, "sizes_of_the_largest_moments_within_atomic_spheres_μB": {"F": 0.48}}, "structure": {"cell": {"a": 3.877, "c": 18.218}, "sites": [["Ba", "2a", 0, 0, 0], ["Cd", "4e", 0, 0, 0.3252], ["F", "2b", 0, 0, 0.5], ["F", "4d", 0, 0.5, 0.25], ["F", "8g", 0, 0.5, 0.1073]], "relaxed_in": "r²SCAN", "starting_structure": "a calculated one from the Alexandria database"}, "ground_state": {"method": "r²SCAN", "program": "dft", "energy_above_hull_meV_per_atom": 51, "band_gap_eV": 0.0, "magnetic_order": "ferromagnetic"}, "notes_on_the_results": {"notes": ["It is a half-metal in HSE06: the majority spin has a gap of 6.43 eV, with the Fermi level about 0.3 eV above the gap's lower edge.", "In r²SCAN it is a half-metal too.", "The remaining notes are on the crystal's structure and ground state.", "The crystal's carriers and moments are those of holes in its anions' p bands. A functional without exact exchange spreads such holes too far, and so can a hybrid on the same symmetric structure. A real crystal would probably trap them, on single anions or in bonds between two, and not be a magnetic metal."]}, "run_times": {"this_property": ["HSE06 single point with band energies (10 atoms, 147 k-points, bands at 8 k-points, spin-polarised): 48 s on 16 vCPUs (Intel Xeon)."]}}